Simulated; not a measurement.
{"formula": "RhPt4B3", "space_group": "Cc", "property": "electric field gradients and quadrupole couplings", "method": {"name": "r²SCAN", "program": "dft", "known_error": "These runs use's own PAW data, which differ from the ground state's."}, "notes": ["The gradients are for atoms at rest. Vzz is the tensor's principal value of largest size. A coupling is the size of eQVzz/h, for the isotope's tabulated quadrupole moment Q (Stone, IAEA, INDC(NDS)-0833, 2021). A site's number counts its element's sites in the structure's order.", "Spin–orbit coupling is left out, which can move the gradients at and beside Pt. In our tests it moved some heavy elements' by next to nothing, and Bi's in Bi₂Se₃ by over half."], "caution": "Some of these results are doubtful; see the notes after them.", "structure": {"cell": {"a": 9.156, "b": 5.714, "c": 7.769, "beta": 101.35}, "sites": [["Rh", "4a", 0, 0.1684, 0], ["Pt", "4a", 0.0892, 0.3322, 0.6893], ["Pt", "4a", 0.1894, 0.1777, 0.3889], ["Pt", "4a", 0.2925, 0.335, 0.0904], ["Pt", "4a", 0.3848, 0.1628, 0.7853], ["B", "4a", 0.0722, 0.4964, 0.9398], ["B", "4a", 0.1891, 0.0006, 0.1382], ["B", "4a", 0.3223, 0.495, 0.3415]], "relaxed_in": "r²SCAN", "starting_structure": "a calculated one from the Alexandria database"}, "values": {"sites": {"Rh": {"Vzz_1e21_V_per_m2": -6.58, "asymmetry": 0.51}, "Pt1": {"Vzz_1e21_V_per_m2": -15.6, "asymmetry": 0.01, "Vzz_axis": "at 57° to its shortest bond (to B)"}, "Pt2": {"Vzz_1e21_V_per_m2": -14.1, "asymmetry": 0.01, "Vzz_axis": "at 47° to its shortest bond (to B)"}, "Pt3": {"Vzz_1e21_V_per_m2": -17.5, "asymmetry": 0.22, "Vzz_axis": "at 69° to its shortest bond (to B)"}, "Pt4": {"Vzz_1e21_V_per_m2": -16.3, "asymmetry": 0.35, "Vzz_axis": "at 65° to its shortest bond (to B)"}, "B1": {"Vzz_1e21_V_per_m2": 0.96, "asymmetry": 0.36, "isotope": "11B", "quadrupole_coupling_size_MHz": 0.942, "highest_NQR_line_MHz": 0.481}, "B2": {"Vzz_1e21_V_per_m2": 0.74, "asymmetry": 0.54, "isotope": "11B", "quadrupole_coupling_size_MHz": 0.73, "highest_NQR_line_MHz": 0.382}, "B3": {"Vzz_1e21_V_per_m2": 1.04, "asymmetry": 0.02, "isotope": "11B", "quadrupole_coupling_size_MHz": 1.02, "highest_NQR_line_MHz": 0.509}}}, "ground_state": {"method": "r²SCAN", "program": "dft", "energy_above_hull_meV_per_atom": 66, "magnetic_order": "none"}, "notes_on_the_results": {"notes": ["By Löwdin's projections in the DFT code, Pt1's d orbitals hold 8.84 electrons, and dxy + dx²−y² − (dxz + dyz)/2 − dz² is +0.01, with z along the axis of Vzz; Pt3's d orbitals hold 8.82 electrons, and dxy + dx²−y² − (dxz + dyz)/2 − dz² is −0.04, with z along the axis of Vzz; Pt4's d orbitals hold 8.84 electrons, and dxy + dx²−y² − (dxz + dyz)/2 − dz² is −0.08, with z along the axis of Vzz. These counts move charge from anions to cations, so they compare only between sites with like neighbours, and to about 0.03 electron. A positive imbalance makes Vzz more positive, but uneven p orbitals, which aren't counted, often outweigh it.", "The gradient at Pt1, Pt2, Pt3 and Pt4 is what is left of large parts that cancel.", "At Rh, B1, B2 and B3, a coarser mesh of k-points may change the gradient by up to a quarter, or by 0.04 × 10²¹ V/m² where it is small.", "We haven't compared a gradient at Pt1, Pt2, Pt3 and Pt4 with measurement, so the known error doesn't cover it."]}, "run_times": {"this_property": ["r²SCAN single point with electric field gradients (16 atoms, 968 k-points): 89 s on 16 vCPUs (Intel Xeon).", "r²SCAN single point with electric field gradients on a coarser k-mesh as a check (16 atoms, 486 k-points): 2.6 min on 4 vCPUs (Intel Xeon).", "r²SCAN single point (16 atoms, 486 k-points): 53 s on 16 vCPUs (Intel Xeon).", "Together these used 48 vCPU-minutes."]}}